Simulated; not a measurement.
{"formula": "Fr3LaSb2O6", "space_group": "P-3m1", "property": "electric field gradients and quadrupole couplings", "method": {"name": "r²SCAN", "program": "dft", "known_error": "In our tests on 74 crystals, 83 quadrupole couplings of various elements lay typically 10% from the measured ones, and within 25% four times in five, though small ones can be far off."}, "notes": ["The gradients are for atoms at rest. Vzz is the tensor's principal value of largest size. A coupling is the size of eQVzz/h, for the isotope's tabulated quadrupole moment Q (Stone, IAEA, INDC(NDS)-0833, 2021). A site's number counts its element's sites in the structure's order.", "Spin–orbit coupling is left out, which can move the gradients at and beside Sb. In our tests it moved some heavy elements' by next to nothing, and Bi's in Bi₂Se₃ by over half.", "We haven't compared a gradient at Fr1 and Fr2 with measurement, so the known error doesn't cover it.", "The remaining notes are on the crystal's structure and ground state.", "Nearly all the compounds of Fr from which the hull is built are copies of like elements' compounds, so a missing competing phase is likelier than usual.", "The gap in r²SCAN is typically 20 to 30% too narrow, by our tests."], "structure": {"cell": {"a": 6.466, "c": 8.125}, "sites": [["Fr", "1a", 0, 0, 0], ["Fr", "2d", "1/3", "2/3", 0.3241], ["La", "1b", 0, 0, 0.5], ["Sb", "2d", "1/3", "2/3", 0.7812], ["O", "6i", 0.179, 0.821, 0.6708]], "relaxed_in": "r²SCAN", "starting_structure": "a guess, made by putting other elements into another crystal's structure, with its cell estimated from like compounds, by learned potentials and a fit to DFT's volumes"}, "values": {"sites": {"Fr1": {"Vzz_1e21_V_per_m2": -31.3, "asymmetry": 0.0}, "Fr2": {"Vzz_1e21_V_per_m2": 25.1, "asymmetry": 0.0}, "La": {"Vzz_1e21_V_per_m2": 2.99, "asymmetry": 0.0, "isotope": "139La", "quadrupole_coupling_size_MHz": 14.9, "highest_NQR_line_MHz": 3.19}, "Sb": {"Vzz_1e21_V_per_m2": -28.6, "asymmetry": 0.0, "Vzz_axis": "along c", "isotope": "121Sb", "quadrupole_coupling_size_MHz": 375, "highest_NQR_line_MHz": 113}, "O": {"Vzz_1e21_V_per_m2": 7.96, "asymmetry": 0.01, "isotope": "17O", "quadrupole_coupling_size_MHz": 4.93, "highest_NQR_line_MHz": 1.48}}}, "ground_state": {"method": "r²SCAN", "program": "dft", "energy_above_hull_meV_per_atom": 0, "magnetic_order": "none"}, "notes_on_the_results": {"notes": ["By Löwdin's projections, Sb's p orbital along the axis of Vzz holds 1.03 electrons, and the two across it 0.61 each on average. These counts move charge from anions to cations, so they compare only between sites with like neighbours, and to about 0.03 electron. In our tests such counts followed large changes of a gradient, but not always those of about 10%."]}, "run_times": {"this_property": ["r²SCAN single point with electric field gradients (12 atoms, 144 k-points): 29 s on 4 vCPUs (Intel Xeon).", "r²SCAN single point (12 atoms, 144 k-points): 37 s on 4 vCPUs (Intel Xeon).", "Together these used 4.4 vCPU-minutes."]}}